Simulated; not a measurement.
{"series": "Fe on In's site in different crystals, at a charge of +2, as a scatterer of heat", "what_changes": "the host, in order of its own conductivity", "about": "These values are gathered from the members' own records, and the series may have further members that aren't given here. A pair of members is compared in the methods that have both. The methods disagree on it if two put it in opposite orders, each by more than any stated margin, and it's otherwise too close to tell if one is within that margin. Signs are counted likewise. A percentage is null where the mean size is within the margin. Agreement between methods doesn't show that they're right.", "quantities": [{"quantity": "the thermal resistivity that 1e20 defects per cm³ add at 300 K, in m K/kW", "methods_and_checks": ["Each value is from VASP's force constants in that method, our T-matrix for one defect, and phono3py's Boltzmann equation, with our own sum over the three lowest branches. HSE06 and PBEsol take part of their force constants from r²SCAN, so the three aren't independent. Scattering by free carriers is left out, and for dopants that give them the measured added resistivity is typically four times r²SCAN's. For other impurities r²SCAN's is typically off by a factor of 1.6, either way. Both missed our pass mark of 1.5. Defects nearly always lower the conductivity, so the tally of signs says little here."], "members": [{"member": "In2O3", "note": "It's at 8a (0, 0, 0).", "r²SCAN": 9.27, "HSE06": 9.37, "PBEsol": 11.1}, {"member": "ordered InGaZnO4", "r²SCAN": 9.71, "HSE06": 8.78, "PBEsol": 11.5}], "agreement": {"all methods": {"on_each_member's_sign": {"agree": 2, "disagree": 0}, "on_each_pair's_order": {"agree": 0, "disagree": 1}}, "HSE06 against r²SCAN": {"on_each_member's_sign": {"agree": 2, "disagree": 0}, "on_each_pair's_order": {"agree": 0, "disagree": 1}, "mean_difference": -0.415, "mean_absolute_difference_as_percent_of_the_mean_size": 5.4, "mean_absolute_difference_in_changes_between_members_as_percent_of_their_mean_size": 234.1}, "PBEsol against r²SCAN": {"on_each_member's_sign": {"agree": 2, "disagree": 0}, "on_each_pair's_order": {"agree": 1, "disagree": 0}, "mean_difference": 1.81, "mean_absolute_difference_as_percent_of_the_mean_size": 19.1, "mean_absolute_difference_in_changes_between_members_as_percent_of_their_mean_size": 9.1}}}, {"quantity": "the fall in the conductivity, as a mean over directions, at 300 K with 1e20 defects per cm³, in per cent", "methods_and_checks": ["Each value is from VASP's force constants in that method, our T-matrix for one defect, and phono3py's Boltzmann equation, with our own sum over the three lowest branches. HSE06 and PBEsol take part of their force constants from r²SCAN, so the three aren't independent. Scattering by free carriers is left out, and for dopants that give them the measured added resistivity is typically four times r²SCAN's. For other impurities r²SCAN's is typically off by a factor of 1.6, either way. Both missed our pass mark of 1.5. Defects nearly always lower the conductivity, so the tally of signs says little here."], "members": [{"member": "In2O3", "note": "It's at 8a (0, 0, 0).", "r²SCAN": 10.7, "HSE06": 10.3, "PBEsol": 12.0}, {"member": "ordered InGaZnO4", "r²SCAN": 19.3, "HSE06": 18.3, "PBEsol": 21.1}], "agreement": {"margin": 1.0, "all methods": {"on_each_member's_sign": {"agree": 2, "disagree": 0}, "on_each_pair's_order": {"agree": 1, "disagree": 0}}, "HSE06 against r²SCAN": {"on_each_member's_sign": {"agree": 2, "disagree": 0}, "on_each_pair's_order": {"agree": 1, "disagree": 0}, "mean_difference": -0.7, "mean_absolute_difference_as_percent_of_the_mean_size": 4.7, "mean_absolute_difference_in_changes_between_members_as_percent_of_their_mean_size": 7.0}, "PBEsol against r²SCAN": {"on_each_member's_sign": {"agree": 2, "disagree": 0}, "on_each_pair's_order": {"agree": 1, "disagree": 0}, "mean_difference": 1.55, "mean_absolute_difference_as_percent_of_the_mean_size": 10.3, "mean_absolute_difference_in_changes_between_members_as_percent_of_their_mean_size": 5.8}}}, {"quantity": "the guest's mean stiffness against being moved alone, as a change in per cent from that of the atom that it replaces", "methods_and_checks": ["Each value is from VASP's force constants in that method, our T-matrix for one defect, and phono3py's Boltzmann equation, with our own sum over the three lowest branches. HSE06 and PBEsol take part of their force constants from r²SCAN, so the three aren't independent. Scattering by free carriers is left out, and for dopants that give them the measured added resistivity is typically four times r²SCAN's. For other impurities r²SCAN's is typically off by a factor of 1.6, either way. Both missed our pass mark of 1.5."], "members": [{"member": "In2O3", "note": "It's at 8a (0, 0, 0).", "r²SCAN": 27.0, "HSE06": 21.0, "PBEsol": 30.0}, {"member": "ordered InGaZnO4", "r²SCAN": 28.0, "HSE06": 19.0, "PBEsol": 34.0}], "agreement": {"margin": 2.0, "all methods": {"on_each_member's_sign": {"agree": 2, "disagree": 0}, "on_each_pair's_order": {"agree": 0, "disagree": 0, "too_close_to_tell": 1}}, "HSE06 against r²SCAN": {"on_each_member's_sign": {"agree": 2, "disagree": 0}, "on_each_pair's_order": {"agree": 0, "disagree": 0, "too_close_to_tell": 1}, "mean_difference": -7.5, "mean_absolute_difference_as_percent_of_the_mean_size": 27.3, "mean_absolute_difference_in_changes_between_members_as_percent_of_their_mean_size": null}, "PBEsol against r²SCAN": {"on_each_member's_sign": {"agree": 2, "disagree": 0}, "on_each_pair's_order": {"agree": 0, "disagree": 0, "too_close_to_tell": 1}, "mean_difference": 4.5, "mean_absolute_difference_as_percent_of_the_mean_size": 16.4, "mean_absolute_difference_in_changes_between_members_as_percent_of_their_mean_size": null}}}]}